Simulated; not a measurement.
{"formula": "W2CrIr9", "space_group": "P4/mmm", "property": "magnetic moments under pressure", "method": {"name": "r²SCAN, from cells of slightly less and more volume with the shape and atoms relaxed, at 0 K", "program": "dft", "known_error": "In our tests of r²SCAN on three strongly magnetic metals, the net moment's fall with pressure was within 12% of the measured one in two of them, but three times too small in YFe₂, and in 29 crystals whose d ln m/d ln V was 1 or more, another meta-GGA found no magnetic order in half, and typically differed by a factor of two in the rest."}, "notes": ["The values leave out spin–orbit coupling.", "The remaining notes are on the crystal's structure and ground state.", "r²SCAN puts the magnetic metals Cr, Fe and Co too low in energy beside many of their compounds, so one that has been made can seem unstable, most of all where that element is among its competing phases.", "r²SCAN can give a metal moments that are too large, or that the real one lacks, and can choose the wrong order."], "structure": {"cell": {"a": 3.86, "c": 11.545}, "sites": [["W", "2g", 0, 0, 0.3273], ["Cr", "1a", 0, 0, 0], ["Ir", "1c", 0.5, 0.5, 0], ["Ir", "2e", 0, 0.5, 0.5], ["Ir", "2h", 0.5, 0.5, 0.3341], ["Ir", "4i", 0, 0.5, 0.1687]], "relaxed_in": "r²SCAN", "starting_structure": "a calculated one from the Alexandria database"}, "values": {"log_moment_slope_with_log_volume": 1.18, "hydrostatic_bulk_modulus_GPa": 342}, "ground_state": {"method": "r²SCAN", "program": "dft", "energy_above_hull_meV_per_atom": 16, "magnetic_order": "ferromagnetic"}, "notes_on_the_results": {"notes": ["With 2% less and more volume (steps of 0.02 in ln V), and the shape and atoms relaxed, in the same magnetic order, the pressure changes by +7.18 and −6.49 GPa, which is a bulk modulus of 342 GPa. Each 1% of volume changes a by 0.33% and c by 0.33%.", "The integral of the spin density's size, which is 0.35 μB per atom, changes by −2.42% when squeezed and by +2.28% when stretched, so d ln m/d ln V is 1.18. The net moment changes by −0.042 and +0.043 μB per formula unit."]}, "run_times": {"this_property": ["r²SCAN relaxation in a fixed cell, 5 runs (12 atoms, 486 k-points, spin-polarised): from 15 s (2 steps) to 1.9 min (4 steps) on 16 vCPUs, summing to 4.1 min."]}}